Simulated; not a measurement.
{"formula": "Ba4Pu3O10", "space_group": "C2/m", "property": "relaxed structure and formation energy", "method": {"name": "r²SCAN+U (U = 1 eV on Pu)", "program": "dft", "known_error": "On 18 oxides and halides of Np and Pu in our tests, each left out of the fit of its elements' energies, it missed measured formation enthalpies by 0.04 eV per atom on average, but, partly against estimated enthalpies, it put some halides 0.05 to 0.27 too low."}, "notes": ["A learned potential took the relaxation's first steps, and DFT finished it. No distortion of lower symmetry was looked for, except any that an order of spins or orbitals brings, so the crystal may be unstable against one.", "The values with spin–orbit coupling rest on a further run, with no atom moved and the spins started along c. All the others leave it out.", "The hull is built from a list of measured and predicted phases of these elements, in the same method. Most of those were relaxed by a learned potential and then loosely by DFT, which in a few left the potential's cell as it was.", "The energies of the metals with a U, and of O₂, F₂ and Cl₂, each have a shift that is fitted to measured formation enthalpies.", "The density takes Pu's mass number as 244.", "A label such as Ba1 counts that element's sites, in the structure's order.", "The formation energy is relative to bcc Ba, Pu's fitted energy and O₂'s fitted energy.", "The moments on plutonium are the spins alone, without the orbital moment, which opposes the spin and is usually as large or larger. The real moments on plutonium, and their order, may be quite different, or they may vanish.", "Plutonium has no stable isotope, so this crystal is radioactive.", "Its gap is called direct or indirect in the zone of the magnetic cell, which is twice as large as the crystal's primitive cell and folds its bands.", "The formation energy isn't corrected for spin–orbit coupling.", "In our tests on NpO₂ and PuO₂, the gap in r²SCAN+U was 0.9 to 1.4 eV too narrow (against the measured gaps in McCleskey et al., J. Appl. Phys. 113, 013515, 2013).", "With spin–orbit coupling a gap in r²SCAN+U is usually too narrow, so it needn't be nearer the real one than the gap without.", "r²SCAN+U can choose the wrong magnetic order, or give one to a crystal that really has none."], "caution": "Some of these results are doubtful; see the notes after them.", "structure": {"cell": {"a": 6.284, "b": 6.228, "c": 15.815, "beta": 101.09}, "sites": [["Ba", "4i", 0.3049, 0, 0.5904], ["Ba", "4i", 0.4403, 0, 0.8594], ["Pu", "2a", 0, 0, 0], ["Pu", "4i", 0.1449, 0, 0.285], ["O", "4e", 0.25, 0.25, 0], ["O", "4i", 0.0825, 0, 0.1421], ["O", "4i", 0.2341, 0, 0.4272], ["O", "8j", 0.1025, 0.253, 0.7176]], "relaxed_in": "r²SCAN+U (U = 1 eV on Pu)", "before_relaxation": {"source": "a calculated one from the Alexandria database", "space_group": "I4/mmm", "cell": {"a": 4.419, "c": 31.193}, "sites": [["Ba", "4e", 0, 0, 0.2956], ["Ba", "4e", 0, 0, 0.4302], ["Pu", "2a", 0, 0, 0], ["Pu", "4e", 0, 0, 0.1416], ["O", "4c", 0, 0.5, 0], ["O", "4e", 0, 0, 0.0709], ["O", "4e", 0, 0, 0.2124], ["O", "8g", 0, 0.5, 0.1409]]}}, "values": {"formation_energy_eV_per_atom": -3.289, "energy_above_hull_meV_per_atom": 30, "band_gap_eV": 1.8, "gap_is_direct": false, "least_direct_gap_eV": 1.86, "density_g_per_cm3": 7.88, "volume_Å3_per_atom": 17.86, "magnetic_order": "antiferromagnetic", "kind_of_order_is_decided_in_this_method": true, "net_moment_μB_per_formula_unit": 0.0, "band_gap_with_spin_orbit_eV": 1.57, "dimensions_of_bonding": 3, "is_polar": false, "nearest_neighbours_Å": {"Pu–O": 2.21, "Ba–O": 2.53}, "neighbours": {"Ba1": "9 O (1 at 2.53 and 8 at 2.91 to 3.34 Å)", "Ba2": "12 O at 3.00 to 3.28 Å [BaO₁₂ cuboctahedron]", "Pu1 and Pu2": "6 O at 2.21 to 2.22 Å [PuO₆ octahedron]", "O1, O2 and O4": "2 Pu at 2.21 to 2.22 Å (177 to 180° apart) and 4 Ba at 2.91 to 3.28 Å", "O3": "1 Pu at 2.21 Å and 5 Ba (1 at 2.53 and 4 at 2.96 to 3.34 Å)"}, "shortest_distances_of_other_pairs_Å": {"Ba–Pu": 3.63}, "lowest_mixture_of_other_formulas": [{"formula": "Ba3Pu2O7", "space_group": "Cmcm", "share_of_atoms": 0.706, "formation_energy_eV_per_atom": -3.294, "structure_is_by_analogy": true}, {"formula": "BaPuO3", "space_group": "Pnma", "share_of_atoms": 0.294, "formation_energy_eV_per_atom": -3.381, "structure_is_from": "the Materials Project"}], "energy_above_that_mixture_meV_per_atom": 30}, "notes_on_the_results": {"notes": ["The crystal's relaxation began in space group I4/mmm with 17 atoms in the primitive cell, and didn't keep that symmetry.", "Through its 9 O, Ba1 shares faces with 5 Ba and 4 Pu, edges with 4 Ba, and corners with 8 Ba and 1 Pu. Through its 12 O, Ba2 shares faces with 6 Ba and 8 Pu, and corners with 12 Ba. Through its 6 O, Pu1 shares faces with 8 Ba, and corners with 6 Pu (Pu–O–Pu 177 to 180°). Through its 6 O, Pu2 shares faces with 8 Ba, and corners with 1 Ba and 5 Pu (Pu–O–Pu 177°).", "No other structure of this formula was found to lie lower.", "In rougher runs, whose k-points may differ, another magnetic order lies only 1.8 meV per Pu above the one that is given, and has a gap in r²SCAN+U that is about 0.3 eV narrower.", "Occupations of the f shells' natural orbitals, out of 1 for each spin, with U = 1 eV on Pu: Pu1, majority 0.99 × 4, 0.17 × 2, 0.14 and minority 0.12 × 3, 0.05 × 3, 0.00; Pu2, majority 0.99 × 4, 0.18, 0.16, 0.15 and minority 0.12 × 3, 0.05 × 2, 0.04, 0.00. These 5f orbitals are found without spin–orbit coupling, which would mix them, so the real states are combinations of them.", "The electrons with a U may settle in several states, and this is the lowest that a search found in this cell. The orbitals with a U have less symmetry than the starting structure, and the atoms were free to follow. An order of f orbitals can distort a crystal far more here than it really does.", "Its band edges weren't searched for again with spin–orbit coupling, so its gap with that may be too wide."]}, "run_times": {"relaxation_and_ground_state": ["The learned potential PET-OMat, first guess at the structure, which DFT may not use (17 atoms): 8 s on 4 vCPUs (AMD EPYC).", "r²SCAN+U single point, 12 runs (spin-polarised): from 42 s (17 atoms, 32 k-points, light settings) to 2.9 min (17 atoms, 32 k-points) on 4 vCPUs (Intel Xeon), summing to 15 min.", "r²SCAN+U single point, 10 runs (34 atoms, spin-polarised, light settings): from 17 s to 65 s (both of those: 25 k-points) on 16 vCPUs, summing to 6.7 min.", "r²SCAN+U search for the lowest filling of the orbitals, 3 runs (spin-polarised, light settings): from 89 s (34 atoms, 9 k-points) to 11 min (17 atoms, 15 k-points) on 4 vCPUs (Intel Xeon), summing to 21 min.", "r²SCAN+U relaxation, 6 runs (spin-polarised): from 1.9 min (17 atoms, 120 k-points, 2 steps) to 13 min (17 atoms, 32 k-points, 17 steps) on 16 vCPUs (Intel Xeon), summing to 38 min.", "r²SCAN+U single point with band energies, 3 runs (34 atoms, spin-polarised): from 58 s (12 k-points, bands at 11 k-points) to 3.1 min (60 k-points, bands at 44 k-points) on 16 vCPUs (Intel Xeon), summing to 7.0 min.", "r²SCAN+U+SOC single point with band energies (34 atoms, 12 k-points, bands at 11 k-points): 20 min on 16 vCPUs (Intel Xeon).", "Together these used 21 vCPU-hours."]}}